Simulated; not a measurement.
{"formula": "Fr2HgPdCl6", "space_group": "I4/mmm", "property": "band gap", "method": {"name": "HSE06, without phonons or spin–orbit coupling, but for the values that name the coupling", "program": "dft", "known_error": "We have no test on such crystals, and in our tests on nine compounds of Pd, Pt or Ir without moments, none an oxide, fluoride or chloride, HSE06 missed the measured gap by 0.3 eV on average, either way."}, "notes": ["HSE06's band edges were sought on its k-mesh, at points where the ground state's bands lie at or near their edges, and where its own levels pointed to a narrower gap. So a place that symmetry doesn't fix is usually taken from those bands, and is only rough.", "The change that spin–orbit coupling makes to the gap is from HSE06 made self-consistent with it.", "Coordinates of k are in the reciprocal axes of the conventional cell.", "The remaining notes are on the crystal's structure and ground state.", "Nearly all the compounds of Fr from which the hull is built are copies of like elements' compounds, so a missing competing phase is likelier than usual."], "values": {"band_gap_eV": 2.3, "gap_type": "indirect", "valence_top_at": "near k = (0.03, 0.03, 0.27)", "conduction_bottom_at": "zone-boundary point k = (0.5, 0.5, 0.5)", "least_direct_gap_eV": 2.53, "least_direct_gap_at": "zone-boundary point k = (0.5, 0.5, 0.5)", "band_gap_with_spin_orbit_eV": 2.3, "least_direct_gap_with_spin_orbit_eV": 2.52}, "structure": {"cell": {"a": 7.44, "c": 10.671}, "sites": [["Fr", "4d", 0, 0.5, 0.25], ["Hg", "2a", 0, 0, 0], ["Pd", "2b", 0, 0, 0.5], ["Cl", "4e", 0, 0, 0.2203], ["Cl", "8h", 0.2789, 0.2789, 0]], "relaxed_in": "r²SCAN+rVV10", "starting_structure": "a guess, made by putting other elements into another crystal's structure, with its cell estimated from like compounds, by learned potentials and a fit to DFT's volumes"}, "ground_state": {"method": "r²SCAN+rVV10", "program": "dft", "energy_above_hull_meV_per_atom": 0, "band_gap_eV": 1.22, "band_gap_with_spin_orbit_eV": 1.21, "magnetic_order": "none"}, "run_times": {"this_property": ["HSE06 single point with band energies (10 atoms, 75 k-points, bands at 6 k-points): 44 s on 32 vCPUs (Intel Xeon).", "HSE06 single point with band energies (10 atoms, 16 k-points, bands at 2 k-points): 20 s on 16 vCPUs (Intel Xeon).", "HSE06+SOC single point with band energies (10 atoms, 16 k-points, bands at 2 k-points): 6.5 min on 32 vCPUs (Intel Xeon).", "Together these used 4.0 vCPU-hours."]}}